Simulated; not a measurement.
{"formula": "TeO2", "space_group": "Pbca", "property": "Seebeck coefficient against doping and temperature", "of": {"carriers": "holes"}, "method": {"name": "Boltzmann equation at a constant relaxation time, on HSE06's bands with spin–orbit coupling, as our own script fitted them to its levels and r²SCAN's", "program": "The DFT code and BoltzTraP2 26.3.1", "known_error": "In our only tests with gaps over 1 eV in r²SCAN, on three oxides and TiCoSb, whose gaps reach 2.2 eV, it fell short of all 14 measured coefficients, typically by a third. Our checks add no k-points between the lines that a note describes, so a value can occasionally be off by several times what they show, above all where many bands cross near an edge, as in a supercell."}, "notes": ["Each mass is that of one parabolic band with as many holes and the same conductivity or Seebeck coefficient.", "The values without an axis are for grains of all orientations side by side.", "While one sign of carrier conducts, the coefficient depends on how the relaxation time changes with energy, and not on its length. The second set of values has scattering in proportion to the density of states, which in doped crystals missed measurements by more, nearly always falling short, and sometimes had the wrong sign.", "Doping only moves the Fermi level in the static crystal's bands, which is crude at 10²¹ per cm³. Phonon drag and polarons are left out, and whether the crystal can be so doped or so heated isn't calculated.", "The remaining notes are on the crystal's structure and ground state.", "A real form can lie above another if it is made at high pressure or temperature. DFT can also misrank two forms, as r²SCAN puts rutile above anatase, and hcp Co above bcc.", "The gap in r²SCAN+rVV10 is typically 20 to 30% too narrow, by our tests."], "structure": {"cell": {"a": 5.359, "b": 5.61, "c": 12.159}, "sites": [["Te", "8c", 0.0205, 0.123, 0.1177], ["O", "8c", 0.139, 0.1697, 0.9715], ["O", "8c", 0.2137, 0.0808, 0.6666]], "relaxed_in": "r²SCAN+rVV10", "starting_structure": "a measured one from the Crystallography Open Database"}, "values": {"net_doping_per_cm3": [1e+18, 1e+19, 1e+20, 1e+21], "seebeck_coefficient_microvolt_per_K": {"300 K": [536, 341, 176, 77], "600 K": [679, 482, 292, 142], "900 K": [753, 555, 360, 183]}, "seebeck_coefficient_with_scattering_by_density_of_states_microvolt_per_K": {"300 K": [448, 253, 80, 16], "600 K": [565, 368, 181, 66], "900 K": [648, 451, 259, 114]}, "seebeck_coefficient_by_axis_microvolt_per_K": {"a": {"300 K": [505, 309, 136, 25], "600 K": [614, 417, 226, 80], "900 K": [685, 487, 293, 128]}, "b": {"300 K": [552, 358, 194, 89], "600 K": [704, 507, 317, 160], "900 K": [776, 578, 382, 200]}, "c": {"300 K": [560, 365, 199, 80], "600 K": [689, 491, 298, 124], "900 K": [740, 542, 345, 156]}}, "conductivity_over_relaxation_time_1e18_per_ohm_m_s": {"300 K": [0.026, 0.26, 2.4, 16], "600 K": [0.019, 0.19, 1.8, 15], "900 K": [0.016, 0.16, 1.6, 14]}, "conductivity_over_relaxation_time_by_axis_1e18_per_ohm_m_s": {"a": {"300 K": [0.029, 0.28, 2.3, 7.1], "600 K": [0.015, 0.14, 1.3, 6.4], "900 K": [0.0088, 0.088, 0.83, 5.4]}, "b": {"300 K": [0.037, 0.37, 3.6, 30], "600 K": [0.033, 0.33, 3.2, 30], "900 K": [0.031, 0.31, 3.0, 29]}, "c": {"300 K": [0.012, 0.12, 1.2, 10], "600 K": [0.01, 0.1, 1.0, 8.7], "900 K": [0.0086, 0.086, 0.85, 7.4]}}, "fermi_level_below_the_valence_band_top_eV": {"300 K": [-0.09, -0.03, 0.05, 0.17], "600 K": [-0.26, -0.14, -0.02, 0.14], "900 K": [-0.46, -0.28, -0.1, 0.11]}, "conductivity_mass_in_electron_masses": {"300 K": [1.1, 1.1, 1.2, 1.8], "600 K": [1.5, 1.5, 1.5, 1.9], "900 K": [1.8, 1.8, 1.8, 2.0]}, "seebeck_mass_in_electron_masses": {"300 K": [1.4, 1.4, 1.7, 2.7], "600 K": [2.1, 2.1, 2.2, 2.8], "900 K": [2.5, 2.5, 2.5, 2.8]}, "highest_power_factor_over_relaxation_time_1e10_W_per_m_K2_s": {"300 K": 9.4, "600 K": 30, "900 K": 47}, "doping_at_that_power_factor_per_cm3": {"300 K": 1e+21, "600 K": 1e+21, "900 K": 1e+21}, "seebeck_coefficient_at_that_power_factor_microvolt_per_K": {"300 K": 77, "600 K": 142, "900 K": 183}, "with_a_coefficient_of_at_least_100_microvolt_per_K": {"highest_power_factor_over_relaxation_time_1e10_W_per_m_K2_s": {"300 K": 9.1}, "doping_at_that_power_factor_per_cm3": {"300 K": 4e+20}, "seebeck_coefficient_at_that_power_factor_microvolt_per_K": {"300 K": 109}}, "gap_of_these_bands_eV": 3.21}, "ground_state": {"method": "r²SCAN+rVV10", "program": "dft", "energy_above_hull_meV_per_atom": 7, "magnetic_order": "none"}, "notes_on_the_results": {"notes": ["The bands are r²SCAN's, corrected by a fit to HSE06's own levels at 36 k-points. Near the edges the fit misses a point that is left out of it by about 3 meV, on average.", "The bands have a gap of 3.21 eV, against a gap of 2.51 eV in r²SCAN with spin–orbit coupling.", "The sums count the calculated bands' states within 1.2 eV of the band edges, with BoltzTraP2's limit on the Fermi function's argument (fd._FD_XMAX) set to 60. For the second set, our script finds the mean squared velocity at each energy in bins of 0.005 meV, on up to eight randomly shifted k-meshes.", "BoltzTraP2 interpolated the bands from 633 k-points that symmetry leaves distinct, and misses further points near the edges by about 1 meV. The crystal's lattice planes lie up to 12.2 Å apart, so each k-point near a band edge was put on a line of 16 across the zone, at right angles to those planes. As a check, the sums were repeated with lines of half as many, and with a Fourier series that is smoother from one line to the next, each time with other random shifts. That changes the given tables of Seebeck coefficients and conductivities by 2% or less, with a coefficient's size taken as at least 86 μV/K and at most 500.", "The highest power factor is sought among the dopings of 10¹⁷ to 10²¹ per cm³ that give the coefficient the carriers' own sign, and leave the Fermi level within 0.5 eV of the gap. At 300, 600 and 900 K it is still rising at one of those limits. At 300 K its coefficient is under 100 μV/K in size, so the carriers' own conduction of heat would leave a poor thermoelectric.", "The remaining notes are on the crystal's structure and ground state.", "The crystal lies 7 meV per atom above another structure of this formula, a measured one (COD 1530871) in space group P4_32_12, whose strongest bonds, judged by their lengths, form a three-dimensional network."]}, "run_times": {"this_property": ["r²SCAN single point, 2 runs (24 atoms): 9 s (24 k-points) and 24 s (100 k-points) on 4 vCPUs (AMD EPYC).", "r²SCAN single point with band energies (24 atoms, 24 k-points, bands at 70 k-points): 13 s on 16 vCPUs (AMD EPYC).", "r²SCAN single point with band energies (24 atoms, 24 k-points, bands at 12 k-points): 12 s on 4 vCPUs (AMD EPYC).", "r²SCAN+SOC single point with band energies, 13 runs (24 atoms, 24 k-points): from 18 s (bands at 5 k-points) to 3.0 min (bands at 70 k-points) on 16 vCPUs, summing to 19 min.", "Gaussian-process model of a hybrid's correction to the bands, 3 runs: 1 s each on 4 vCPUs (AMD EPYC), summing to 3 s.", "HSE06+SOC single point with band energies, 5 runs (24 atoms, 12 k-points, bands at 6 k-points, light settings): 76 s to 1.8 min each on 32 vCPUs (AMD EPYC), summing to 8.0 min.", "BoltzTraP2, band interpolation and Boltzmann transport, 3 runs (24 atoms, 10 bands): from 15 s (336 irreducible k-points) to 17 s (633 irreducible k-points) on 4 vCPUs (AMD EPYC), summing to 48 s.", "Together these used 9.6 vCPU-hours."]}}